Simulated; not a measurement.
{"formula": "Mn3Cr2Te8", "space_group": "P-3m1", "property": "magnetic moments under pressure", "method": {"name": "r²SCAN+rVV10, from cells of slightly less and more volume with the shape and atoms relaxed, at 0 K", "program": "dft", "known_error": "In our tests of r²SCAN on three strongly magnetic metals, the net moment's fall with pressure was within 12% of the measured one in two of them, but three times too small in YFe₂, and in 29 crystals whose d ln m/d ln V was 1 or more, another meta-GGA found no magnetic order in half, and typically differed by a factor of two in the rest."}, "notes": ["The values leave out spin–orbit coupling.", "The remaining notes are on the crystal's structure and ground state.", "r²SCAN+rVV10 can give a metal moments that are too large, or that the real one lacks, and can choose the wrong order."], "values": {"log_moment_slope_with_log_volume": 0.46, "hydrostatic_bulk_modulus_GPa": 39.2}, "structure": {"cell": {"a": 7.948, "c": 6.199}, "sites": [["Mn", "3e", 0.5, 0, 0], ["Cr", "1a", 0, 0, 0], ["Cr", "1b", 0, 0, 0.5], ["Te", "2d", "1/3", "2/3", 0.2356], ["Te", "6i", 0.1654, 0.8346, 0.7499]], "relaxed_in": "r²SCAN+rVV10", "starting_structure": "a calculated one, made by putting other elements into a structure from the Materials Project or the Crystallography Open Database and relaxing it with the learned potential PET-OMat"}, "ground_state": {"method": "r²SCAN+rVV10", "program": "dft", "energy_above_hull_meV_per_atom": 10, "magnetic_order": "ferromagnetic"}, "notes_on_the_results": {"notes": ["With 2% less and more volume (steps of 0.02 in ln V), and the shape and atoms relaxed, in the same magnetic order, the pressure changes by +0.83 and −0.74 GPa, which is a bulk modulus of 39.2 GPa. Each 1% of volume changes a by 0.23% and c by 0.54%.", "The integral of the spin density's size, which is 1.70 μB per atom, changes by −0.93% when squeezed and by +0.93% when stretched, so d ln m/d ln V is 0.46. The net moment changes by 0.000 and −0.003 μB per formula unit."]}, "run_times": {"this_property": ["r²SCAN+rVV10 relaxation in a fixed cell, 7 runs (13 atoms, 384 k-points, spin-polarised): from 30 s (1 step) to 72 s (2 steps) on 16 vCPUs, summing to 6.0 min."]}}